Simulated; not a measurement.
{"formula": "TbTmAg2O4", "space_group": "P-3m1", "property": "refractive index and optical absorption", "method": {"name": "r²SCAN by independent particles, moved to HSE06's gap, without excitons, local fields, phonons or spin–orbit coupling", "program": "our DFT code", "known_error": "We have no test with 4f electrons held in the core, and in our tests on 54 other crystals with direct gaps over 1.2 eV, it missed the refractive index measured below the gap by 3% on average."}, "notes": ["The 4f electrons of Tb and Tm are held in the core, so every transition from or to them is missing, and the real crystal can absorb light below these onsets.", "The onsets share the error of HSE06's gap. In our tests on 80 compounds of Cu or Ag, HSE06 missed the measured gap by 0.35 eV on average, and was usually too narrow.", "The remaining notes are on the crystal's structure and ground state.", "Tb and Tm are calculated as trivalent, with their 4f electrons held in the core, so those moments and levels are left out. Their PAW files are pslibrary's, regenerated with an added f projector that was set by agreement with VASP.", "Tb's filled 4f level can really lie above the anions' bands, and narrow the gap greatly. Tm's empty 4f level may really lie below the conduction band, and narrow the gap.", "r²SCAN puts Cu's and Ag's filled d levels too high, so such a compound's gap is typically 0.8 to 1.5 eV too narrow, and can close."], "values": {"refractive_index_at_long_wavelengths": 2.07, "electronic_permittivity": 4.29, "refractive_index_at_589_nm": 2.14, "refractive_index_at_589_nm_by_polarisation": {"across c": 2.17, "along c": 2.08}, "birefringence_at_long_wavelengths": 0.071, "birefringence_at_589_nm": 0.092, "abbe_number": 21, "onset_of_direct_absorption_at_1_per_μm_eV": 4.66, "onset_above_band_gap_eV": 0.93, "onset_of_direct_absorption_at_10_per_μm_eV": 4.73, "direct_absorption_at_589_nm_per_μm": 0, "efficiency_of_an_ideal_solar_cell_0.5_μm_thick_by_direct_absorption_percent": 0.0}, "structure": {"cell": {"a": 3.474, "c": 12.413}, "sites": [["Ag", "2d", "1/3", "2/3", 0.2525], ["Tb", "1a", 0, 0, 0], ["Tm", "1b", 0, 0, 0.5], ["O", "2d", "1/3", "2/3", 0.0866], ["O", "2d", "1/3", "2/3", 0.4185]], "relaxed_in": "r²SCAN", "starting_structure": "a calculated one from the Open Quantum Materials Database"}, "ground_state": {"method": "r²SCAN", "program": "our DFT code", "energy_above_hull_meV_per_atom": 7, "magnetic_order_without_4f_moments": "none"}, "notes_on_the_results": {"notes": ["Every transition is moved up by 1.12 eV, which makes the least direct gap 4.22 eV, as in HSE06. The band gap in HSE06 is 3.73 eV, and without phonons nothing is absorbed between the two.", "The transition across r²SCAN's least direct gap, at Γ, is forbidden or nearly so: its Kane energy 2|p|²/m is under 0.01 eV. The first transition at that point whose mean Kane energy is 1 eV or more lies 0.86 eV higher.", "Direct absorption that is under 1 per μm, but can still matter in a thick piece, begins at the least direct gap of 4.22 eV.", "Some polarisation reaches 1 per μm at 4.66 eV, and at 4.92 eV all of them do, a spread of 0.26 eV. By axis, it is first reached at 4.66 eV across c and 4.92 eV along c.", "Up to 11 eV, the mean ε₂, smoothed by 0.1 eV, has peaks of 9.1 at 5.4 eV, 4.9 at 7.0 eV and 3.8 at 9.8 eV."]}, "run_times": {"this_property": ["Our DFT code, HSE06 single point with band energies (8 atoms, 98 k-points, bands at 5 k-points): 40 s on 16 vCPUs (AMD EPYC).", "Our DFT code, r²SCAN single point with independent-particle optics (8 atoms, 144 k-points, 80 bands, k·p interpolation between the k-points): 45 s on 4 vCPUs (Intel Xeon).", "Our DFT code, r²SCAN single point with independent-particle optics (8 atoms, 144 k-points, 1 k-point for the optics, 24 empty bands): 13 s on 4 vCPUs (Intel Xeon).", "Together these used 15 vCPU-minutes."]}}